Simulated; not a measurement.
{"formula": "ZnGeP2", "space_group": "I-42d", "property": "a first look at the mean thermal expansion and, from orthorhombic up, each axis's", "method": {"name": "quasi-harmonic phonons in a learned potential, starting from the crystal as relaxed in r²SCAN", "program": "the learned potential PET-OMAD", "settings": {"potential": "PET-OMAD"}, "run_in": "PET-OMAD", "by_quantity": ["bulk modulus: PET-OMAD, Reuss's bound at 300 K, on a structure that the potential relaxed and DFT didn't", "Grüneisen parameter: PET-OMAD, quasi-harmonic to first order, on a structure that the potential relaxed and DFT didn't, at 300 K", "heat capacity: PET-OMAD, quasi-harmonic to first order, at constant pressure, on a structure that the potential relaxed and DFT didn't, at 300 K", "linear thermal expansion: PET-OMAD, quasi-harmonic to first order, on a structure that the potential relaxed and DFT didn't, at 300 K; a mean over directions", "mean linear thermal expansion: PET-OMAD, quasi-harmonic to first order, on a structure that the potential relaxed and DFT didn't; a mean over directions"], "in_general": "The potential, not DFT, relaxes the crystal, whose phonons are calculated with it pulled and pushed. Grüneisen's relation gives the expansion, at the volume of 0 K. A potential's phonons can change erratically with strain. Which axis expands most is often wrong. The potential gives the forces and stresses. Our own scripts relax the crystal and take its compliance and force constants by finite differences, phonopy interpolates those, and the scripts sum over the modes.", "caveats": ["In our test PET-OMAD ranked the axes rightly for only 11 of 22 crystals. It leaves out electrons, spins, defects, melting and other changes of phase, and any anharmonicity beyond the modes' shift with strain.", "This first-order formula was chosen here over the full quasi-harmonic one because it matched measured expansions better, and this crystal may have been among those compared."]}, "caution": "Some of these results are doubtful; see the notes after them.", "structure": {"cell": {"a": 5.447, "c": 10.73}, "sites": [["Zn", "4a", 0, 0, 0], ["Ge", "4b", 0, 0, 0.5], ["P", "8d", 0.2542, 0.25, 0.125]], "relaxed_in": "r²SCAN", "starting_structure": "a measured one from the Crystallography Open Database"}, "values": {"mean_linear_thermal_expansion_at_300_K_by_a_learned_potential_in_10⁻⁶/K": 5.1, "mean_linear_thermal_expansion_from_300_to_1000_K_by_a_learned_potential_in_10⁻⁶/K": 6.0, "mean_Grüneisen_parameter_at_300_K_by_a_learned_potential": 0.66, "thermal_pressure_coefficient_at_300_K_by_a_learned_potential_in_MPa/K": 1.21, "Reuss_bulk_modulus_at_300_K_by_a_learned_potential_in_GPa": "78.4 (and 80.3 at 0 K without vibrations)", "heat_capacity_at_constant_pressure_at_300_K_by_a_learned_potential_in_J/(K·mol_of_atoms)": 22.0, "thermal_expansion_along_a_at_300_K_by_a_learned_potential_in_10⁻⁶/K": 4.5, "thermal_expansion_along_b_at_300_K_by_a_learned_potential_in_10⁻⁶/K": 4.5, "thermal_expansion_along_c_at_300_K_by_a_learned_potential_in_10⁻⁶/K": 6.4}, "notes_on_the_results": {"notes": ["Thermal expansion, quasi-harmonic to first order, in the learned potential PET-OMAD, which learned PBEsol. The potential itself relaxed the crystal, to 19.70 Å³ per atom, and every value here is for that structure, which DFT didn't relax. The phonons are on a dense mesh, with the crystal pulled and pushed a little. The axes are those of its cell in I-42d, with a = 5.43 and c = 10.70 Å. The values along them are very unsure: the length of our pulls alone can part two equivalent directions by 10 × 10⁻⁶/K, as it did when hcp Zr was treated as orthorhombic. In our test PET-OMAD ranked the axes rightly for only 11 of 22 crystals. It leaves out electrons, spins, defects, melting and other changes of phase, and any anharmonicity beyond the modes' shift with strain.", "At 300 K the mean linear coefficient is 5.1 × 10⁻⁶/K: 4.5 across c and 6.4 along c. The mean coefficient is 0.8 at 100 K, 3.9 at 200 K, 5.6 at 400 K, 5.9 at 500 K, 6.2 at 700 K, 6.3 at 1000 K and 6.3 at 1300 K, and averages 6.0 from 300 to 1000 K. The modes and the stiffness are kept as at 0 K, so a real crystal's coefficient usually rises further when hot.", "At 300 K the coefficient is the mean Grüneisen parameter, 0.66, times the heat capacity, 1.84 J/(K cm³), over three times the bulk modulus, 79.0 GPa by Reuss's bound, all at the volume that zero-point motion gives at 0 K. The first two multiply to the thermal pressure coefficient, by which the pressure rises at fixed volume: 1.21 MPa/K.", "The lowest third of the modes, at 98 cm⁻¹ on average and with 44% of their kinetic energy on Zn, have a Grüneisen parameter of −0.42, and add −1.2 × 10⁻⁶/K to the mean coefficient. For the middle third (255 cm⁻¹, 48% on P) those are 1.25 and 3.2, and for the highest (362 cm⁻¹, 80% on P) 1.33 and 3.1.", "Modes with a negative Grüneisen parameter, which stiffen as the crystal swells, take 1.3 × 10⁻⁶/K from the mean coefficient, which is 21% of what the rest adds. They lie at 90 cm⁻¹ on average, with 48% of their kinetic energy on Zn.", "If the cell were held, the thermal pressure would grow by 1.17 across c and 1.29 along c, in MPa/K. The compliances that turn that into strain, at the volume of 0 K, are S₁₁ + S₁₂ = 8.00, S₁₃ = −3.79 and S₃₃ = 11.8 per TPa.", "Zero-point motion changes the static crystal's volume by +0.49%, and warming to 300 K by a further +0.21%. That takes the bulk modulus from the static crystal's 80.3 GPa to 78.4. The heat capacity at 300 K is 22.0 J/(K·mol of atoms) at constant volume, and 22.0 at constant pressure."], "on_the_method": {"caveats": ["The phonons are on a dense mesh, with the crystal pulled and pushed a little. The axes are those of its cell in I-42d, with a = 5.43 and c = 10.70 Å. The values along them are very unsure: the length of our pulls alone can part two equivalent directions by 10 × 10⁻⁶/K, as it did when hcp Zr was treated as orthorhombic."]}}, "run_times": {"this_calculation": ["The learned potential PET-OMAD, relaxation (8 atoms): 10 s on 4 vCPUs (AMD EPYC).", "The learned potential PET-OMAD, relaxation, and quasi-harmonic phonons in supercells (8-atom unit cell): 2.0 min on 4 vCPUs (AMD EPYC).", "Together these used 8.6 vCPU-minutes."]}}